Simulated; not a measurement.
{"step": "SiF* + H* → HF* + Si*", "face": "NiSi₂(111)", "about": "Part of a network of reactions for the thermal atomic layer deposition of NiSi2 on itself. The slab was cut from the crystal at rev-vdW-DF2's lattice (a = 5.437 Å), and is 10.9 Å thick, with its lowest 50% of atoms held and Si outermost. In rev-vdW-DF2 it had the lowest surface energy of 18 endings of 9 low-index faces that aren't polar, each in its smallest cell, at chemical potentials midway between those of the film's equilibria with its two neighbouring solids. In rev-vdW-DF2's tests of this slab with Cl, CO and an adatom, a finer k-mesh than the energies' moved an energy of adsorption by up to 0.02 eV (2.5%), a wider cell (where the site was the same) by 0.009 eV (1.1%), and more held layers by 0.01 eV (1.2%), where the percentages are of those energies' mean size.", "method": "Plane-wave PAW DFT in our DFT code. rev-vdW-DF2 made the structures and vibrations, from starts that learned potentials proposed, and r²SCAN+rVV10, optB88-vdW and RPBE are single points on those structures. optB88-vdW is close kin to rev-vdW-DF2, so their agreement shows little, and RPBE has no dispersion, so it binds large fragments too weakly. A star marks what is adsorbed. Each fragment is alone in its cell on a clean face, where a film that grows is crowded and rough. Energies are electronic, with no zero-point energy unless they say so. The slab is Ni36Si72, with its lowest 54 atoms held, in a cell of 1.15 nm² by 27.5 Å, with a dipole correction. Its k-mesh is 2×2 shifted for structures and 3×3 shifted for energies, which are extrapolated from a Gaussian smearing of 0.2 eV. Each energy had a search for lower electronic states. rev-vdW-DF2's also tested for a magnet, and the other methods have spin only where it found one. Wavenumbers are with the slab held still, so by the reduced mass the stretch of a bond to one of its atoms is too low, by up to about half where that atom is much the lighter. Reactants and products are each at their lowest found, and apart, from runs that aren't among those timed here. Atoms count as bonded within 1.22 times the sum of their covalent radii plus 0.1 Å, and hollows of different stacking aren't told apart.", "search": "The learned potential PET-MAD began 18 scans and 40 guesses with the bonds half made, and refined the lowest, which it also tried at 24 other places. Another learned potential climbed from 32 copies of the lowest tops. DFT tried 3 of the lowest paths, and a lower one may exist. Moves between sites and conformers are taken to be faster than the step. One calculator jumped between all these structures, which is the likely cause of any warning on its trajectory's energy.", "known_errors": ["Against 15 barriers of small molecules on Ru, Rh, Ir and NiAl, derived from measurements (three are those of functionals that match molecular beams, one of them RPBE), the mean absolute error was 0.41 eV (46% of the mean size) in rev-vdW-DF2, 0.50 (55%) in r²SCAN+rVV10, 0.35 (39%) in optB88-vdW and 0.16 (18%) in RPBE. On average rev-vdW-DF2 put the 7 from the gas 0.56 eV (77%) too low, the 5 splittings on the surface 0.29 eV (31%) too low and the 3 recombinations 0.28 eV (22%) too high. In rev-vdW-DF2, 29 differences between them of over 0.2 eV (0.87 on average) were 58% off, and 86% had the right sign. So rev-vdW-DF2 missed our pass mark (0.2 eV and 25%, with differences under 50% off and 85% right in sign). RPBE met it. Trends between faces are barely tested. No measured case had a halogen, a precursor or a large ligand, or was on Mo or a silicide.", "A random 162 steps were searched again on PET-MAD alone, about three times as hard and from another seed. In rev-vdW-DF2 its top was over 0.1 eV lower (about 14% of a typical barrier) in 24, and that much higher in 11. Only 10 of the lower ones were converged saddles that lead to the products, and those were at most 0.5 eV lower.", "As a test of the program alone, VASP made r²SCAN+rVV10 single points on the same structures for 1099 steps of smaller fragments without spin. Its barriers differed from our DFT code's by a mean 0.004 eV (0.6% of their mean size), and by at most 0.03."], "outcome": "The top is a saddle that was converged on DFT's forces, with a negative curvature along its mode. DFT relaxations from its two sides gave the structures before and after it. Those could stop at 0.05 eV/Å, so either may be a shelf and no true minimum.", "top_above_the_reactants_eV": {"rev-vdW-DF2": 1.75, "r²SCAN+rVV10": 2.06, "optB88-vdW": 1.8, "RPBE": 1.83, "range": "0.31 eV, 17% of their mean size (0.31 eV without RPBE)"}, "reaction_energy_eV": {"rev-vdW-DF2": 1.0, "r²SCAN+rVV10": 1.23, "optB88-vdW": 1.05, "RPBE": 0.83, "range": "0.40 eV, 39% of their mean size (0.23 eV without RPBE)", "signs": "agree"}, "rates": {"about": "By transition-state theory, at kT/h over the highest in free energy of the top and the two sides, with no tunnelling, diffusion or count of equivalent paths. Where two fragments meet, a constant is per site, and is to be multiplied by both coverages. The adsorbate's atoms vibrate harmonically on a rigid slab, with imaginary modes and those under 50 cm⁻¹ raised to that, which understates the entropy of what is loosely bound.", "°C": [200, 300, 400], "forward": {"rev-vdW-DF2_zero_point_change_to_the_top_eV": -0.11, "rev-vdW-DF2_prefactor_over_the_top_at_300_°C_per_s": "4.9e+12", "log10_rate_constant_per_s": {"rev-vdW-DF2": [-4.9, -1.8, 0.4], "r²SCAN+rVV10": [-8.2, -4.5, -1.9], "optB88-vdW": [-5.5, -2.2, 0.0], "RPBE": [-5.7, -2.4, -0.1], "range": [3.3, 2.7, 2.3], "range_without_RPBE": [3.3, 2.7, 2.3]}}, "backward": {"rev-vdW-DF2_zero_point_change_to_the_top_eV": -0.13, "rev-vdW-DF2_prefactor_over_the_top_at_300_°C_per_s": "2.7e+11", "log10_rate_constant_per_s": {"rev-vdW-DF2": [4.8, 5.9, 6.7], "r²SCAN+rVV10": [4.0, 5.3, 6.2], "optB88-vdW": [4.8, 5.9, 6.7], "RPBE": [2.2, 3.8, 4.9], "range": [2.6, 2.1, 1.8], "range_without_RPBE": [0.8, 0.6, 0.5]}}}, "in_rev-vdW-DF2": {"apart": {"SiF*": "Si to 1 Ni and 2 Si", "H*": "H to 1 Si", "HF*": "no bond to the slab", "Si*": "Si to 1 Ni and 3 Si"}, "along_the_path": {"before": {"eV_against_the_top_on_the_structures_mesh": -1.24, "parting_F1–Si2_Å": 1.65, "forming_F1–H3_Å": 2.45, "bonded": "Si to 1 Ni and 2 Si; H to 1 Si"}, "top": {"eV_against_the_top_on_the_structures_mesh": 0.0, "parting_F1–Si2_Å": 2.01, "forming_F1–H3_Å": 1.16, "bonded": "Si to 1 Ni and 2 Si; H to 1 Si"}, "after": {"eV_against_the_top_on_the_structures_mesh": -0.67, "parting_F1–Si2_Å": 3.46, "forming_F1–H3_Å": 0.94, "bonded": "Si to 1 Ni and 3 Si"}}, "at_the_top": {"bonds_to_the_slab_Å": {"Si2–Si(s)": [2.52, 2.52], "Si2–Ni(s)": [2.61], "H3–Si(s)": [1.83]}, "own_bonds_Å": {"F1–Si2": 2.01, "F1–H3": 1.16}, "bader_charge_e": 0.16, "bader_charges_e": {"F1": -0.74, "Si2": 0.56, "H3": 0.34}, "work_function_eV": {"clean": 4.74, "with_it": 5.03}, "d_band_centre_of_the_bonded_atoms_when_clean_eV": -2.67, "largest_move_of_a_slab_atom_Å": 0.15, "wavenumbers_cm-1": "934i 105 115 189 231 288 479 624 916", "structure_Å": "F1 0.00 0.00 2.29; Si2 1.66 -0.96 1.68; H3 -0.79 0.46 1.57; Ni(s) 2.13 -1.23 -0.87; Si(s) 2.14 0.94 0.11; Si(s) 0.25 -2.33 0.11; Si(s) -1.68 0.97 0.05"}}, "run_times": ["a search for a fragment's poses with the learned potential PET-MAD (110 atoms): 218 s on 16 vCPUs (AMD EPYC).", "a search for a step's saddles with the learned potential PET-MAD (111 atoms): 1,717 s on 16 vCPUs (AMD EPYC).", "rev-vdW-DF2 search for a saddle and its ends in our DFT code, with the learned potential PET-MAD choosing the steps, 2 runs (111 atoms): 534 to 1,145 s each on 16 vCPUs (AMD EPYC, Intel Xeon).", "rev-vdW-DF2 relaxation of a slab in our DFT code (108 atoms): 33 s on 16 vCPUs (AMD EPYC).", "rev-vdW-DF2 single point on a slab in our DFT code, with a search for lower electronic states, 3 runs (108 to 111 atoms): 26 to 342 s each on 16 vCPUs (AMD EPYC).", "r²SCAN+rVV10 single point on a slab in our DFT code, with a search for lower electronic states, 2 runs (108 to 111 atoms): 128 to 265 s each on 16 vCPUs (AMD EPYC, Intel Xeon).", "optB88-vdW single point on a slab in our DFT code, with a search for lower electronic states, 2 runs (108 to 111 atoms): 47 to 95 s each on 16 vCPUs (AMD EPYC, Intel Xeon).", "RPBE single point on a slab in our DFT code, with a search for lower electronic states, 2 runs (108 to 111 atoms): 45 to 47 s each on 16 vCPUs (AMD EPYC).", "searches for saddles and their ends with a learned potential, and not DFT (111 atoms): 27 s on one shared H100.", "rev-vdW-DF2 force constants of an adsorbate by finite differences in our DFT code (111 atoms): 356 s on 16 vCPUs (AMD EPYC)."]}